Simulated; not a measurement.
{"formula": "C2H4F7OSb", "space_group": "P2_1/c", "property": "electric field gradients and quadrupole couplings", "method": {"name": "r²SCAN+rVV10", "program": "dft", "known_error": "In our tests on 74 crystals, 83 quadrupole couplings of various elements lay typically 10% from the measured ones, and within 25% four times in five, though small ones can be far off."}, "notes": ["The gradients are for atoms at rest. Vzz is the tensor's principal value of largest size. A coupling is the size of eQVzz/h, for the isotope's tabulated quadrupole moment Q (Stone, IAEA, INDC(NDS)-0833, 2021). A site's number counts its element's sites in the structure's order.", "Spin–orbit coupling is left out, which can move the gradients at and beside Sb. In our tests it moved some heavy elements' by next to nothing, and Bi's in Bi₂Se₃ by over half.", "Our tests had no ²H. Where water or a CH₃, NH₃ or NH₄ group turns, a measured coupling is an average, and can be far smaller.", "The remaining notes are on the crystal's structure and ground state.", "In a crystal of molecules, the gap in r²SCAN+rVV10 was typically 35 to 45% narrower than by G₀W₀ in our tests."], "structure": {"cell": {"a": 9.891, "b": 7.277, "c": 9.948, "beta": 112.29}, "sites": [["Sb", "4e", 0.2356, 0.2373, 0.1686], ["H", "4e", 0.0206, 0.7267, 0.1945], ["H", "4e", 0.3942, 0.6269, 0.9623], ["H", "4e", 0.4029, 0.6417, 0.5289], ["H", "4e", 0.4165, 0.6818, 0.3562], ["C", "4e", 0.1391, 0.7292, 0.2386], ["C", "4e", 0.3719, 0.7291, 0.4341], ["O", "4e", 0.2098, 0.7149, 0.3703], ["F", "4e", 0.0806, 0.0948, 0.6463], ["F", "4e", 0.1244, 0.1325, 0.986], ["F", "4e", 0.1443, 0.0704, 0.2562], ["F", "4e", 0.2029, 0.7472, 0.149], ["F", "4e", 0.3222, 0.0931, 0.5823], ["F", "4e", 0.341, 0.157, 0.852], ["F", "4e", 0.3874, 0.0649, 0.1984]], "relaxed_in": "r²SCAN+rVV10", "starting_structure": "a measured one from the Crystallography Open Database"}, "values": {"sites": {"Sb": {"Vzz_1e21_V_per_m2": -1.74, "asymmetry": 0.29, "Vzz_axis": "at 14° to its shortest bond (to F)", "isotope": "121Sb", "quadrupole_coupling_size_MHz": 22.8, "highest_NQR_line_MHz": 6.73}, "H1": {"Vzz_1e21_V_per_m2": 2.53, "asymmetry": 0.06, "isotope": "2H", "quadrupole_coupling_size_MHz": 0.175, "highest_NQR_line_MHz": 0.134}, "H2": {"Vzz_1e21_V_per_m2": 2.73, "asymmetry": 0.11, "isotope": "2H", "quadrupole_coupling_size_MHz": 0.189, "highest_NQR_line_MHz": 0.147}, "H3": {"Vzz_1e21_V_per_m2": 2.74, "asymmetry": 0.1, "isotope": "2H", "quadrupole_coupling_size_MHz": 0.189, "highest_NQR_line_MHz": 0.147}, "H4": {"Vzz_1e21_V_per_m2": 2.72, "asymmetry": 0.13, "isotope": "2H", "quadrupole_coupling_size_MHz": 0.188, "highest_NQR_line_MHz": 0.147}, "C1": {"Vzz_1e21_V_per_m2": -5.86, "asymmetry": 0.6}, "C2": {"Vzz_1e21_V_per_m2": 7.44, "asymmetry": 0.04}, "O": {"Vzz_1e21_V_per_m2": 12.2, "asymmetry": 0.57, "isotope": "17O", "quadrupole_coupling_size_MHz": 7.57, "highest_NQR_line_MHz": 2.15}, "F1": {"Vzz_1e21_V_per_m2": 14.4, "asymmetry": 0.11}, "F2": {"Vzz_1e21_V_per_m2": 15.5, "asymmetry": 0.08}, "F3": {"Vzz_1e21_V_per_m2": 14.4, "asymmetry": 0.14}, "F4": {"Vzz_1e21_V_per_m2": 24.4, "asymmetry": 0.53}, "F5": {"Vzz_1e21_V_per_m2": 15.8, "asymmetry": 0.05}, "F6": {"Vzz_1e21_V_per_m2": 15.4, "asymmetry": 0.05}, "F7": {"Vzz_1e21_V_per_m2": 15.1, "asymmetry": 0.02}}}, "ground_state": {"method": "r²SCAN+rVV10", "program": "dft", "energy_above_hull_meV_per_atom": 185, "magnetic_order": "none"}, "notes_on_the_results": {"notes": ["By Löwdin's projections, Sb's p orbital along the axis of Vzz holds 0.49 electrons, and the two across it 0.49 each on average. These counts move charge from anions to cations, so they compare only between sites with like neighbours, and to about 0.03 electron. In our tests an imbalance of under 0.2 electron followed the gradient poorly.", "The remaining notes are on the crystal's structure and ground state.", "Its volume ends 7% smaller than in the measured structure from which it began. The calculation leaves out thermal and zero-point expansion."]}, "run_times": {"this_property": ["r²SCAN+rVV10 single point with electric field gradients (60 atoms, 60 k-points): 53 s on 16 vCPUs (Intel Xeon).", "r²SCAN+rVV10 single point (60 atoms, 60 k-points): 49 s on 16 vCPUs (Intel Xeon).", "Together these used 27 vCPU-minutes."]}}